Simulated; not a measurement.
{"formula": "TiV3Al2C2", "space_group": "P3m1", "property": "optical response and colour of a metal", "method": {"name": "r²SCAN", "program": "dft", "known_error": "In our tests on 21 metals, its reflectance near 633 nm missed the measured one by 4 percentage points in the median, but by 19 to 28 in copper, TiN and AuAl₂, and in an earlier test by 38 in VN."}, "notes": ["The spectrum is that of independent particles, without local fields or spin–orbit coupling. The free electrons' damping isn't calculated, but taken as 0.1 eV. The transitions between bands are smeared by 0.1 eV, and their lifetimes, which would smooth peaks and dips, are left out.", "A reflectance is a flat surface's at normal incidence, and the colour is that of its mirror reflection in daylight. They and ε are means over polarisations. The film is free-standing and has that mean ε, and the sunlight is AM1.5G. The sphere is far smaller than the wavelength, and a value for a range is a mean over photon energy.", "The lowest plasmon is taken as the first energy at which ε₁ rises through zero with an ε₂ under 2, or under 5 if that zero is sharp. The strongest peak of energy loss can lie far higher. Over 8 eV ε₁ often grazes zero, so the plasmon can be many eV wide, and another zero could have counted. Its energy hasn't been tested against measurement."], "values": {"unscreened_plasma_energy_of_free_electrons_eV": 3.25, "least_unscreened_plasma_energy_over_polarisations_eV": 1.8, "polarisation_of_plasmon_and_onset": "across c", "lowest_plasmon_eV": 18.36, "interband_onset_eV": null, "reflectance_percent": {"450 nm": 47, "550 nm": 47, "633 nm": 45, "650 nm": 46}, "permittivity_at_633_nm": {"ε1": 6.0, "ε2": 16}, "interband_ε2": {"0.5 eV": 48, "0.75 eV": 30, "1 eV": 29, "1.25 eV": 24, "1.5 eV": 22, "2 eV": 16, "3 eV": 17, "5 eV": 15}, "colour_CIELAB": {"L*": 73, "a*": -1, "b*": -1, "C*": 1}, "sunlight_absorbed_by_an_opaque_piece_percent": 48, "daylight_through_a_10_nm_film_percent": 26, "width_of_hyperbolic_range_eV": 0.0, "absorption_of_a_small_sphere_in_water_um2_per_um3": {"400 to 700 nm": 12, "700 to 1350 nm": 5.6}, "mean_interband_ε2_from_800_to_2500_nm": 28}, "structure": {"cell": {"a": 2.919, "c": 13.302}, "sites": [["Ti", "1a", 0, 0, 0], ["V", "1a", 0, 0, 0.3344], ["V", "1b", "1/3", "2/3", 0.5012], ["V", "1b", "1/3", "2/3", 0.8249], ["Al", "1a", 0, 0, 0.6629], ["Al", "1b", "1/3", "2/3", 0.1729], ["C", "1c", "2/3", "1/3", 0.4176], ["C", "1c", "2/3", "1/3", 0.9079]], "relaxed_in": "r²SCAN", "starting_structure": "a calculated one, made by putting other elements into a structure from the Materials Project or the Crystallography Open Database and relaxing it with the learned potential PET-OMat"}, "ground_state": {"method": "r²SCAN", "program": "dft", "energy_above_hull_meV_per_atom": 5, "magnetic_order": "none"}, "notes_on_the_results": {"notes": ["The free electrons' plasma energy is 3.25 eV (3.8 across c and 1.8 along c). The plasmon is given for light polarised across c, where the crystal conducts best. That polarisation's ε₁ first rises through zero at 1.44 eV, but with an ε₂ of 21 that is too damped to count as a plasmon. The lowest zero that is sharp, or has little loss, is the plasmon at 18.36 eV.", "Up to 8 eV, the mean ε₂ of the transitions between bands has a local peak of 15 at 5.0 eV. For light polarised across c, the ε₂ of the transitions between bands is already over 1 at 0.3 eV, the lowest energy that is looked at, so no onset is given. A clear window, in which it stays under 1 just above the plasmon, is looked for only where the plasmon lies under 5 eV.", "At 633 nm, depending on the polarisation, it reflects 43% across c and 50% along c, a contrast of 7 points.", "The absorption of a small sphere of it in water has no strong, clear peak between 0.5 and 5 eV, but rises to 32 μm² per μm³ by 5 eV. The sphere's plasmon needs ε₁ near −3.5 and a small ε₂.", "From 0.61 eV to 1.43 eV, ε₁ is negative for one polarisation and positive for another, and that is the widest of several such stretches. But to count as hyperbolic it has to be larger in size than ε₂ in both, and no such range is 0.05 eV wide. Within that stretch it comes nearest at 0.68 eV, where ε is −14 + 42i across c and 7.5 + 21i along c."]}, "run_times": {"this_property": ["r²SCAN single point with independent-particle optics (8 atoms, 900 k-points, 86 bands, k·p interpolation between the k-points): 80 s on 4 vCPUs (AMD EPYC)."]}}